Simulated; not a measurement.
{"formula": "TaCrAl", "space_group": "Amm2", "property": "magnetic moments under pressure", "method": {"name": "r²SCAN, from cells of slightly less and more volume with the shape and atoms relaxed, at 0 K", "program": "dft", "known_error": "In our tests of r²SCAN on three strongly magnetic metals, the net moment's fall with pressure was within 12% of the measured one in two of them, but three times too small in YFe₂, and in 29 crystals whose d ln m/d ln V was 1 or more, another meta-GGA found no magnetic order in half, and typically differed by a factor of two in the rest."}, "notes": ["The values leave out spin–orbit coupling.", "The remaining notes are on the crystal's structure and ground state.", "r²SCAN puts the magnetic metals Cr, Fe and Co too low in energy beside many of their compounds, so one that has been made can seem unstable, most of all where that element is among its competing phases.", "r²SCAN can give a metal moments that are too large, or that the real one lacks, and can choose the wrong order."], "structure": {"cell": {"a": 8.261, "b": 4.987, "c": 8.587}, "sites": [["Ta", "4c", 0.1817, 0, 0], ["Ta", "4c", 0.3045, 0, 0.3313], ["Cr", "2a", 0, 0, 0.4955], ["Cr", "2b", 0.5, 0, 0.8334], ["Cr", "4d", 0, 0.2345, 0.2592], ["Al", "4c", 0.2421, 0, 0.6712], ["Al", "4e", 0.5, 0.2447, 0.0788]], "relaxed_in": "r²SCAN", "starting_structure": "a calculated one, made by putting other elements into a structure from the Materials Project or the Crystallography Open Database and relaxing it with the learned potential PET-OMat"}, "values": {"log_moment_slope_with_log_volume": 6.46, "hydrostatic_bulk_modulus_GPa": 172}, "ground_state": {"method": "r²SCAN", "program": "dft", "energy_above_hull_meV_per_atom": 68, "magnetic_order": "antiferromagnetic"}, "notes_on_the_results": {"notes": ["With 2% less and more volume (steps of 0.02 in ln V), and the shape and atoms relaxed, in the same magnetic order, the pressure changes by +3.63 and −3.27 GPa, which is a bulk modulus of 172 GPa. Each 1% of volume changes a by 0.31%, b by 0.36% and c by 0.33%.", "The integral of the spin density's size, which is 0.45 μB per atom, changes by −12.21% when squeezed and by +13.65% when stretched, so d ln m/d ln V is 6.46."]}, "run_times": {"this_property": ["r²SCAN relaxation in a fixed cell, 7 runs (24 atoms, 250 k-points, spin-polarised): from 1.9 min (2 steps) to 3.1 min (4 steps) on 16 vCPUs (AMD EPYC), summing to 19 min."]}}